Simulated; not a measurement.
{"formula": "ZnCrSF5", "space_group": "P1", "property": "surface energy and band edges", "of": {"face": "(1 0 0)", "terminations": ["SF, with S at 0.57 Å beneath it as cut", "F, with F at 0.93 Å and ZnF at 1.32 Å beneath it as cut"]}, "method": {"name": "r²SCAN+U (U = 1 eV on Cr) on a slab", "program": "dft"}, "notes": ["The cut breaks 2.3 Cr–F (1.92 Å), 2.3 S–F (1.95 Å) and 2.3 Zn–S (2.45 Å) bonds per nm², for the two new faces together.", "The slab's two sides differ, so its energy and stress are their means, and any pair of numbers is in the order of the terminations.", "With a U, the d or f electrons at a face may have several states, and no other was sought.", "The slab is bare and stoichiometric. A learned potential (PET-OMat) chose its cut.", "The remaining notes are on the crystal's structure and ground state.", "In our tests on five chlorides and bromides, the gap in r²SCAN with a U was up to 1.5 eV too narrow. We have tested no fluoride, whose gap may be several eV too narrow.", "r²SCAN+U can choose the wrong magnetic order, or give one to a crystal that really has none."], "caution": "Some of these results are doubtful; see the notes after them.", "structure": {"cell": {"a": 6.148, "b": 6.894, "c": 7.156, "alpha": 62.41, "beta": 79.26, "gamma": 95.75}, "sites": [["Zn", "1a", 0, 0, 0], ["Zn", "1a", 0.4246, 0.3697, 0.3742], ["Cr", "1a", 0.9195, 0.4895, -0.0137], ["Cr", "1a", 0.9191, 0.4747, 0.4943], ["S", "1a", 0.2342, 0.0715, 0.3584], ["S", "1a", 0.3343, 0.177, 0.0483], ["F", "1a", 0.2426, 0.5816, 0.3863], ["F", "1a", 0.2197, 0.4447, 0.8927], ["F", "1a", 0.6333, 0.5423, 0.0818], ["F", "1a", 0.5989, 0.3447, 0.5787], ["F", "1a", 0.8579, 0.7472, 0.2931], ["F", "1a", 0.8826, 0.5793, 0.7012], ["F", "1a", 0.8085, 0.1845, 0.0739], ["F", "1a", 1.063, 0.7872, -0.1019], ["F", "1a", 0.9484, 0.3821, 0.2781], ["F", "1a", 0.9916, 0.2019, 0.692]], "relaxed_in": "r²SCAN+U (U = 1 eV on Cr)", "starting_structure": "a calculated one from the Alexandria database", "slab": {"atoms": 48, "thickness_A": 17.7, "surface_cell": {"a": 6.89, "b": 7.16, "gamma": 62.4}}}, "values": {"mean_surface_energy_J_per_m2": null, "ionisation_energy_eV": null, "electron_affinity_eV": null}, "ground_state": {"method": "r²SCAN+U", "program": "dft", "energy_above_hull_meV_per_atom": 175, "magnetic_order": "ferrimagnetic"}, "notes_on_the_results": {"notes": ["As cut, the slab has an electric field inside, from a polar cut or from charge that passes between its sides, and it wasn't relaxed. Another termination of this face needn't have one. Such a field tilts a slab's levels, and makes its energy depend on its thickness. So its figures are unreliable, and none is given as a value.", "The remaining notes are on the crystal's structure and ground state.", "The crystal's relaxation moved far from the starting structure.", "Its opposed Cr moments are equal, as in an antiferromagnet, and it counts as ferrimagnetic only because no symmetry relates their sites."], "on_the_method": {"known_error": "None applies, since it gives no value."}}, "run_times": {"this_property": ["The learned potential PET-OMat, first guess at the structure, which DFT may not use (16 atoms): 15 s on 4 vCPUs (AMD EPYC).", "The learned potential PET-OMat, screening and relaxations of candidate slabs, 6 runs (at most 96 atoms): from 1.9 min (1 face) to 8.4 min (13 faces) on 16 vCPUs, summing to 21 min.", "r²SCAN+U single point, 41 runs (spin-polarised): from 13 s (16 atoms, 45 k-points) to 30 min (96 atoms, 36 k-points, cell with vacuum) on 16 vCPUs (AMD EPYC), summing to 3.5 h.", "r²SCAN+U single point (160 atoms, 35 k-points, spin-polarised, cell with vacuum): 27 min on 32 vCPUs (AMD EPYC).", "r²SCAN+U relaxation in a fixed cell, 3 runs (spin-polarised, cell with vacuum): from 1.7 min (48 atoms, 6 k-points, 7 steps) to 10 min (80 atoms, 30 k-points, 6 steps) on 16 vCPUs (AMD EPYC), summing to 15 min.", "r²SCAN+U single point with band energies, 2 runs (spin-polarised): 11 s (16 atoms, 36 k-points, bands at 1 k-point) and 16 min (80 atoms, 56 k-points, bands at 20 k-points, cell with vacuum) on 16 vCPUs (AMD EPYC).", "HSE06 single point with band energies (16 atoms, 36 k-points, bands at 4 k-points, spin-polarised): 56 s on 16 vCPUs (AMD EPYC).", "HSE06 single point (48 atoms, 9 k-points, spin-polarised, cell with vacuum): 7.1 min on 16 vCPUs (AMD EPYC).", "Together these used 86 vCPU-hours.", "These runs were for 12 cuts of its faces together."]}}